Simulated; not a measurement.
{"formula": "NiMn2Te6", "space_group": "P-31m", "property": "relaxed structure and formation energy", "method": {"name": "r²SCAN+rVV10", "program": "dft", "known_error": "On layered crystals in our tests, it missed measured formation enthalpies by 0.08 eV per atom and volumes by 1.9% on average. Its competing phases and elements may have used any of our builds. Put on one zero, their energies agreed within 0.13 meV per atom in nine of ten, but about one magnetic run in fifty ended in another state."}, "notes": ["A learned potential took the relaxation's first steps, and DFT finished it. No distortion of lower symmetry was looked for, except any that an order of spins or orbitals brings, so the crystal may be unstable against one.", "The values with spin–orbit coupling rest on a further run, with no atom moved and the spins started along c. All the others leave it out.", "The hull is built from a list of measured and predicted phases of these elements, in the same method. Most of those were relaxed by a learned potential and then loosely by DFT, which in a few left the potential's cell as it was.", "In our tests the cohesive energies of 22 transition metals missed by 0.4 eV per atom on average, and a compound carries its elements' errors in proportion.", "The states at the Fermi level are averaged over about 0.1 eV.", "Our list of phases has no other structure of this formula, so none was compared.", "r²SCAN+rVV10 can give a metal moments that are too large, or that the real one lacks, and can choose the wrong order."], "values": {"formation_energy_eV_per_atom": -0.319, "energy_above_hull_meV_per_atom": 36, "cohesive_energy_eV_per_atom": 3.3, "band_gap_eV": 0.0, "states_at_fermi_level_per_eV_per_atom": 0.39, "unenhanced_sommerfeld_coefficient_mJ_per_K2_per_mol_of_atoms": 0.92, "density_g_per_cm3": 6.81, "volume_Å3_per_atom": 25.33, "magnetic_order": "ferromagnetic", "kind_of_order_is_decided_in_this_method": true, "net_moment_μB_per_formula_unit": 6.58, "formation_energy_with_spin_orbit_eV_per_atom": -0.321, "band_gap_with_spin_orbit_eV": 0.0, "states_at_fermi_level_with_spin_orbit_per_eV_per_atom": 0.37, "dimensions_of_bonding": 2, "is_polar": false, "nearest_neighbours_Å": {"Ni–Te": 2.6, "Mn–Te": 2.71}, "neighbours": {"Ni": "6 Te at 2.60 Å [NiTe₆ octahedron]", "Mn": "6 Te at 2.71 Å [MnTe₆ octahedron, angles 83 to 95°]", "Te": "1 Ni at 2.60 Å and 2 Mn at 2.71 Å"}, "shortest_distances_of_other_pairs_Å": {"Ni–Mn": 3.91, "Mn–Mn": 3.91}, "lowest_mixture_of_other_formulas": [{"formula": "MnTe2", "space_group": "P-3m1", "share_of_atoms": 0.667, "formation_energy_eV_per_atom": -0.41, "structure_is_by_analogy": true}, {"formula": "NiTe2", "space_group": "P-3m1", "share_of_atoms": 0.333, "formation_energy_eV_per_atom": -0.245, "structure_is_from": "the Materials Project"}], "energy_above_that_mixture_meV_per_atom": 36}, "structure": {"cell": {"a": 6.765, "c": 5.751}, "sites": [["Ni", "1a", 0, 0, 0], ["Mn", "2c", "1/3", "2/3", 0], ["Te", "6k", 0.3212, 0, 0.2485]], "relaxed_in": "r²SCAN+rVV10", "before_relaxation": {"source": "a calculated one from the Alexandria database", "space_group": "P-31m", "cell": {"a": 6.751, "c": 5.757}, "sites": [["Ni", "1a", 0, 0, 0], ["Mn", "2c", "1/3", "2/3", 0], ["Te", "6k", 0.3263, 0, 0.2468]]}}, "notes_on_the_results": {"notes": ["Through its 6 Te, Ni shares edges with 6 Mn. Through its 6 Te, Mn shares edges with 3 Ni and 3 Mn.", "The strongest bonds, judged by their lengths, form layers, and the shortest contact between those is Te–Te at 3.62 Å.", "The formation energy is relative to ferromagnetic fcc Ni, antiferromagnetic δ-Mn (lower in r²SCAN+rVV10 than its usual form) and trigonal Te.", "The MnTe₂ in the mixture lies 5 meV per atom below a measured form, which is in space group Pa-3 (COD 1011352).", "The relaxed crystal is itself among the listed phases, one from Alexandria."]}, "run_times": {"relaxation_and_ground_state": ["The learned potential PET-OMat, first guess at the structure, which DFT may not use (9 atoms): 10 s on 4 vCPUs (AMD EPYC).", "r²SCAN+rVV10 single point (9 atoms, 4×4×4 k-mesh, spin-polarised): 10 s on 4 vCPUs (AMD EPYC).", "r²SCAN+rVV10 single point, 9 runs (spin-polarised, light settings): from 7 s (9 atoms, 252 k-points) to 28 s (18 atoms, 144 k-points) on 16 vCPUs (AMD EPYC), summing to 2.4 min.", "r²SCAN+rVV10 relaxation, 4 runs (spin-polarised): from 22 s (9 atoms, 576 k-points, 4 steps) to 89 s (18 atoms, 210 k-points, 5 steps) on 16 vCPUs (AMD EPYC), summing to 3.6 min.", "r²SCAN+rVV10 single point with band energies (9 atoms, 576 k-points, bands at 138 k-points, spin-polarised): 22 s on 16 vCPUs (AMD EPYC).", "r²SCAN+rVV10 single point with density of states (9 atoms, 96 k-points, 768-point k-mesh for the density of states, spin-polarised): 11 s on 16 vCPUs (AMD EPYC).", "r²SCAN+rVV10+SOC single point with density of states (9 atoms, 96 k-points, 768-point k-mesh for the density of states): 34 s on 16 vCPUs (AMD EPYC).", "Together these used 1.9 vCPU-hours."]}}